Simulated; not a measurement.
{"material": "In₀.₁₂₅Al₀.₈₇₅N/In₀.₂₅Al₀.₇₅N on GaN(0001)", "family": "junctions of wurtzite nitrides and oxides", "design": {"substrate": "GaN", "face": "0001", "first": "In0.125Al0.875N", "second": "In0.25Al0.75N"}, "junction": "In₀.₁₂₅Al₀.₈₇₅N/In₀.₂₅Al₀.₇₅N on GaN(0001)", "substrate": "GaN", "face": "0001", "method": "VASP 6.6.1, with our DFT code for larger cells. Each layer is strained to the substrate's lattice and relaxed in r²SCAN+rVV10. Its band edges are HSE06's, plus the shift that spin–orbit coupling gives the valence edge in r²SCAN. A superlattice of the two, relaxed in r²SCAN, lines them up. An alloy's conduction edge is the centre of its lowest unfolded valley. For the second layer, our DFT code then relaxed the small cell and several random ones of 256 atoms in r²SCAN+rVV10, under the same strain, and calculated their levels in HSE06. The random cells' mean edges take the place of the small cell's. They are lined up with that cell by the mean potential at their atoms. The two programs' energies are matched at the small cell's highest filled and lowest empty levels, and our DFT code's unfolded weights are scaled to match VASP's in the small cell. The superlattice, the spin–orbit shift and the structures that are shown are the small cell's.", "check_against_measurements": {"summary": "Against ten measured wurtzite junctions, all with GaN or ZnO as one side, changes in the barrier for holes were worse than predicting none. That comes from ScAlN on GaN, which missed a second-hand value (Jin et al., 2020, as quoted by Lonergan et al., 2026) by 0.79 eV. Our DFT code gives the same barrier within 0.01, and the cause is unchecked. Scandium was left out of these rules after that was seen. The other nine missed by 0.07 on average, where their measured barriers average only 0.11 and none is over 0.25, so they miss the bar too. Of four barriers for electrons, two came out at about half the measured value, and one at over twice it. Larger barriers are unchecked, and the gaps weren't scored.", "properties": {"barrier for electrons": {"bar": "missed, with only four measured junctions against the six needed, which were 0.18 eV off on barriers that average 0.33", "least_change_taken_as_resolved": "0.35 eV"}, "barrier for holes": {"bar": "missed, with an error in a change of 0.25 eV, or 0.09 without one junction with scandium, where predicting no change has 0.17 and the bar is half of that", "least_change_taken_as_resolved": "0.35 eV"}}, "failed": {"barrier for holes, counting one junction with scandium, which was then left out of the family": "an error in a change of 0.25 eV, against a bar of 0.09 and 0.17 for predicting no change"}}, "limits": "The atoms are at rest and the interfaces abrupt. Each layer is taken as coherent and uniform, whether or not it could be grown so. This method's gaps are mostly too small, by up to about 0.3 eV in cubic III–V compounds, 0.5 in cubic II–VI ones and 0.9 in ZnO, so it can close a narrow gap that is really open. On this polar face the layers' polarisation gives them fields. The barriers are the steps at the interfaces, without those. In the second layer, the small cell lines indium up in a chain, which tends to lift and split its top valence levels. That is why the edges are from larger cells. The splitting and the structures that are shown, the superlattice's too, have the chain, and aren't the random alloy's. The random cells' standard errors are only from the scatter between them, and their edges aren't known to have converged with their size. In the second layer, the highest level of some random cells is a tail state with little of Γ's weight, and their band itself lies lower. The alloy of the first layer has only its small cell. An alloy's small cell can split its top valence bands without any strain, which lifts its valence edge. The small cell also mixes the valleys, so the conduction edge can lie 0.3 eV or more above the cell's lowest level, and is then uncertain by about 0.1. The line-up is the mean over two cuts of the alloy's cell, of which the first is shown. The check against measurements was made without the larger cells, so it doesn't test that step.", "definition": "A barrier is the step in energy that a carrier meets in passing from the first layer into the second, as the mean of the superlattice's two interfaces. For electrons it is the second layer's conduction edge less the first's, and for holes the first layer's valence edge less the second's.", "barriers_eV": {"HSE06": {"electrons": -0.641, "holes": -0.14}, "HSE06 with spin–orbit coupling": {"electrons": -0.641, "holes": -0.138}}, "alignment_as_calculated": "of type I, with both carriers in the second layer, though its smaller barrier is near enough to zero for the method's error to change the type", "fields_along_0001_in_the_superlattices_layers_MV_per_cm": [3.7, -3.0], "first_layer": {"material": "In0.125Al0.875N", "cell": "one special quasirandom structure of 32 atoms", "unstrained_a_by_Vegards_law_A": 3.157, "mean_strain_in_plane_percent": 0.79, "strain_along_growth_axis_percent": -0.35, "mean_tensile_stress_in_plane_GPa": 3.5, "mean_bond_lengths_A": {"Al–N": 1.909, "In–N": 2.1}, "band_gap_eV": {"HSE06": 4.338, "HSE06 with spin–orbit coupling": 4.338}, "HSE06_valleys_above_conduction_edge_eV": {"Γ": [0.0], "U": [1.48, 1.49, 1.48], "K": [1.84], "M": [2.26, 2.24, 2.26]}, "r2SCAN_splitting_of_top_two_valence_bands_by_strain_and_the_cells_low_symmetry_eV": 0.122, "structure_before_relaxing": {"cell_A": [[6.364, 0.0, 0.0], [-3.182, 5.511, 0.0], [0.0, 0.0, 10.078]], "symbols": ["In", "N", "Al", "N", "Al", "N", "Al", "N", "Al", "N", "In", "N", "Al", "N", "Al", "N", "Al", "N", "Al", "N", "Al", "N", "Al", "N", "Al", "N", "Al", "N", "Al", "N", "Al", "N"], "positions_A": [[0.0, 1.837, 1.26], [0.0, 1.837, 3.149], [1.591, 0.919, 3.779], [1.591, 0.919, 0.63], [0.0, 1.837, 6.299], [0.0, 1.837, 8.189], [1.591, 0.919, 8.818], [1.591, 0.919, 5.669], [-1.591, 4.593, 1.26], [-1.591, 4.593, 3.149], [0.0, 3.674, 3.779], [0.0, 3.674, 0.63], [-1.591, 4.593, 6.299], [-1.591, 4.593, 8.189], [0.0, 3.674, 8.818], [0.0, 3.674, 5.669], [3.182, 1.837, 1.26], [3.182, 1.837, 3.149], [4.773, 0.919, 3.779], [4.773, 0.919, 0.63], [3.182, 1.837, 6.299], [3.182, 1.837, 8.189], [4.773, 0.919, 8.818], [4.773, 0.919, 5.669], [1.591, 4.593, 1.26], [1.591, 4.593, 3.149], [3.182, 3.674, 3.779], [3.182, 3.674, 0.63], [1.591, 4.593, 6.299], [1.591, 4.593, 8.189], [3.182, 3.674, 8.818], [3.182, 3.674, 5.669]]}, "structure_after_relaxing": {"cell_A": [[6.364, 0.0, 0.0], [-3.182, 5.511, 0.0], [0.0, 0.0, 10.091]], "symbols": ["In", "N", "Al", "N", "Al", "N", "Al", "N", "Al", "N", "In", "N", "Al", "N", "Al", "N", "Al", "N", "Al", "N", "Al", "N", "Al", "N", "Al", "N", "Al", "N", "Al", "N", "Al", "N"], "positions_A": [[-0.0, 1.823, 1.212], [-0.0, 1.698, 3.331], [1.598, 0.904, 3.81], [1.73, 0.857, 0.556], [-0.0, 1.807, 6.335], [-0.0, 1.82, 8.252], [1.617, 0.911, 8.773], [1.601, 0.899, 5.729], [-1.598, 4.612, 1.183], [-1.717, 4.679, 3.086], [0.0, 3.72, 3.814], [0.0, 3.822, 0.577], [-1.614, 4.589, 6.344], [-1.616, 4.591, 8.229], [0.0, 3.694, 8.759], [-0.0, 3.671, 5.941], [3.182, 1.826, 1.23], [3.182, 1.835, 3.18], [4.766, 0.904, 3.81], [4.634, 0.857, 0.556], [3.182, 1.84, 6.282], [3.182, 1.85, 8.177], [4.747, 0.911, 8.773], [4.763, 0.899, 5.729], [1.598, 4.612, 1.183], [1.717, 4.679, 3.086], [3.182, 3.693, 3.738], [3.182, 3.661, 0.63], [1.614, 4.589, 6.344], [1.616, 4.591, 8.229], [3.182, 3.663, 8.812], [3.182, 3.676, 5.674]]}}, "second_layer": {"material": "In0.25Al0.75N", "cell": "one special quasirandom structure of 32 atoms, and 12 random cells of 256 for its edges", "unstrained_a_by_Vegards_law_A": 3.212, "mean_strain_in_plane_percent": -0.93, "strain_along_growth_axis_percent": 0.93, "mean_tensile_stress_in_plane_GPa": -3.3, "mean_bond_lengths_A": {"Al–N": 1.905, "In–N": 2.1}, "band_gap_eV": {"HSE06": 3.557, "HSE06 with spin–orbit coupling": 3.56}, "standard_errors_of_the_random_cells_mean_eV": {"valence_edge": 0.025, "conduction_edge": 0.009, "gap": 0.03}, "small_cells_HSE06_valleys_above_its_own_conduction_edge_eV": {"Γ": [0.0], "U": [1.8, 1.79, 1.79], "K": [2.21], "M": [2.65, 2.62, 2.6]}, "small_cells_r2SCAN_splitting_of_top_two_valence_bands_by_strain_and_its_low_symmetry_eV": 0.212, "small_cells_own_highest_level_above_the_valence_edge_eV": 0.071, "structure_before_relaxing": {"cell_A": [[6.364, 0.0, 0.0], [-3.182, 5.511, 0.0], [0.0, 0.0, 10.37]], "symbols": ["In", "N", "Al", "N", "Al", "N", "Al", "N", "Al", "N", "In", "N", "Al", "N", "Al", "N", "Al", "N", "Al", "N", "In", "N", "Al", "N", "Al", "N", "Al", "N", "In", "N", "Al", "N"], "positions_A": [[0.0, 1.837, 1.296], [0.0, 1.837, 3.241], [1.591, 0.919, 3.889], [1.591, 0.919, 0.648], [0.0, 1.837, 6.481], [0.0, 1.837, 8.426], [1.591, 0.919, 9.074], [1.591, 0.919, 5.833], [-1.591, 4.593, 1.296], [-1.591, 4.593, 3.241], [0.0, 3.674, 3.889], [0.0, 3.674, 0.648], [-1.591, 4.593, 6.481], [-1.591, 4.593, 8.426], [0.0, 3.674, 9.074], [0.0, 3.674, 5.833], [3.182, 1.837, 1.296], [3.182, 1.837, 3.241], [4.773, 0.919, 3.889], [4.773, 0.919, 0.648], [3.182, 1.837, 6.481], [3.182, 1.837, 8.426], [4.773, 0.919, 9.074], [4.773, 0.919, 5.833], [1.591, 4.593, 1.296], [1.591, 4.593, 3.241], [3.182, 3.674, 3.889], [3.182, 3.674, 0.648], [1.591, 4.593, 6.481], [1.591, 4.593, 8.426], [3.182, 3.674, 9.074], [3.182, 3.674, 5.833]]}, "structure_after_relaxing": {"cell_A": [[6.364, 0.0, 0.0], [-3.182, 5.511, 0.0], [0.0, 0.0, 10.408]], "symbols": ["In", "N", "Al", "N", "Al", "N", "Al", "N", "Al", "N", "In", "N", "Al", "N", "Al", "N", "Al", "N", "Al", "N", "In", "N", "Al", "N", "Al", "N", "Al", "N", "In", "N", "Al", "N"], "positions_A": [[0.014, 1.835, 1.274], [0.015, 1.711, 3.361], [1.579, 0.891, 3.894], [1.717, 0.845, 0.571], [-0.004, 1.798, 6.531], [-0.014, 1.81, 8.501], [1.592, 0.897, 9.108], [1.482, 0.834, 5.826], [-1.594, 4.614, 1.245], [-1.696, 4.683, 3.125], [-0.018, 3.708, 3.943], [-0.018, 3.819, 0.591], [-1.616, 4.593, 6.532], [-1.632, 4.587, 8.469], [-0.03, 3.68, 9.098], [-0.114, 3.601, 6.071], [3.171, 1.817, 1.283], [3.17, 1.826, 3.239], [4.784, 0.911, 3.844], [4.645, 0.863, 0.628], [3.193, 1.857, 6.5], [3.18, 1.849, 8.637], [4.755, 0.915, 9.172], [4.905, 0.982, 5.718], [1.582, 4.607, 1.238], [1.694, 4.664, 3.147], [3.198, 3.702, 3.767], [3.186, 3.665, 0.696], [1.656, 4.598, 6.568], [1.603, 4.586, 8.69], [3.189, 3.671, 9.203], [3.339, 3.761, 5.649]]}}, "superlattice_before_relaxing": {"cell_A": [[6.364, 0.0, 0.0], [-3.182, 5.511, 0.0], [0.0, 0.0, 30.749]], "symbols": ["In", "N", "Al", "N", "Al", "N", "Al", "N", "Al", "N", "In", "N", "Al", "N", "Al", "N", "Al", "N", "Al", "N", "Al", "N", "Al", "N", "Al", "N", "Al", "N", "Al", "N", "Al", "N", "In", "N", "Al", "N", "Al", "N", "In", "N", "Al", "N", "Al", "N", "Al", "N", "Al", "N", "In", "N", "Al", "N", "Al", "N", "Al", "N", "Al", "N", "In", "N", "Al", "N", "Al", "N", "Al", "N", "Al", "N", "In", "N", "Al", "N", "Al", "N", "Al", "N", "In", "N", "Al", "N", "In", "N", "Al", "N", "Al", "N", "In", "N", "Al", "N", "Al", "N", "Al", "N", "Al", "N"], "positions_A": [[-0.0, 1.823, 1.212], [-0.0, 1.698, 3.331], [1.598, 0.904, 3.81], [1.73, 0.857, 0.556], [-0.0, 1.807, 6.335], [-0.0, 1.82, 8.252], [1.617, 0.911, 8.773], [1.601, 0.899, 5.729], [-1.598, 4.612, 1.183], [-1.717, 4.679, 3.086], [-0.0, 3.72, 3.814], [-0.0, 3.822, 0.577], [-1.614, 4.589, 6.344], [-1.616, 4.591, 8.229], [-0.0, 3.694, 8.759], [-0.0, 3.671, 5.941], [3.182, 1.826, 1.23], [3.182, 1.835, 3.18], [4.766, 0.904, 3.81], [4.634, 0.857, 0.556], [3.182, 1.84, 6.282], [3.182, 1.85, 8.177], [4.747, 0.911, 8.773], [4.763, 0.899, 5.729], [1.598, 4.612, 1.183], [1.717, 4.679, 3.086], [3.182, 3.693, 3.738], [3.182, 3.661, 0.63], [1.614, 4.589, 6.344], [1.616, 4.591, 8.229], [3.182, 3.663, 8.812], [3.182, 3.676, 5.674], [-0.0, 1.823, 11.303], [-0.0, 1.698, 13.422], [1.598, 0.904, 13.901], [1.73, 0.857, 10.647], [-1.598, 4.612, 11.274], [-1.717, 4.679, 13.177], [-0.0, 3.72, 13.905], [-0.0, 3.822, 10.668], [3.182, 1.826, 11.321], [3.182, 1.835, 13.271], [4.766, 0.904, 13.901], [4.634, 0.857, 10.647], [1.598, 4.612, 11.274], [1.717, 4.679, 13.177], [3.182, 3.693, 13.83], [3.182, 3.661, 10.722], [0.014, 1.835, 16.41], [0.015, 1.711, 18.498], [1.579, 0.891, 19.031], [1.717, 0.845, 15.708], [-0.004, 1.798, 21.667], [-0.014, 1.81, 23.637], [1.592, 0.897, 24.245], [1.482, 0.834, 20.963], [-1.594, 4.614, 16.382], [-1.696, 4.683, 18.262], [-0.018, 3.708, 19.08], [-0.018, 3.819, 15.727], [-1.616, 4.593, 21.669], [-1.632, 4.587, 23.606], [-0.03, 3.68, 24.234], [-0.114, 3.601, 21.207], [3.171, 1.817, 16.42], [3.17, 1.826, 18.376], [4.784, 0.911, 18.98], [4.645, 0.863, 15.765], [3.193, 1.857, 21.637], [3.18, 1.849, 23.773], [4.755, 0.915, 24.309], [4.905, 0.982, 20.854], [1.582, 4.607, 16.374], [1.694, 4.664, 18.284], [3.198, 3.702, 18.903], [3.186, 3.665, 15.833], [1.656, 4.598, 21.704], [1.603, 4.586, 23.827], [3.189, 3.671, 24.34], [3.339, 3.761, 20.786], [0.014, 1.835, 26.818], [0.015, 1.711, 28.906], [1.579, 0.891, 29.439], [1.717, 0.845, 26.116], [-1.594, 4.614, 26.79], [-1.696, 4.683, 28.67], [-0.018, 3.708, 29.488], [-0.018, 3.819, 26.135], [3.171, 1.817, 26.828], [3.17, 1.826, 28.784], [4.784, 0.911, 29.388], [4.645, 0.863, 26.173], [1.582, 4.607, 26.783], [1.694, 4.664, 28.692], [3.198, 3.702, 29.311], [3.186, 3.665, 26.241]]}, "superlattice_after_relaxing": {"cell_A": [[6.364, 0.0, 0.0], [-3.182, 5.511, 0.0], [0.0, 0.0, 30.749]], "symbols": ["In", "N", "Al", "N", "Al", "N", "Al", "N", "Al", "N", "In", "N", "Al", "N", "Al", "N", "Al", "N", "Al", "N", "Al", "N", "Al", "N", "Al", "N", "Al", "N", "Al", "N", "Al", "N", "In", "N", "Al", "N", "Al", "N", "In", "N", "Al", "N", "Al", "N", "Al", "N", "Al", "N", "In", "N", "Al", "N", "Al", "N", "Al", "N", "Al", "N", "In", "N", "Al", "N", "Al", "N", "Al", "N", "Al", "N", "In", "N", "Al", "N", "Al", "N", "Al", "N", "In", "N", "Al", "N", "In", "N", "Al", "N", "Al", "N", "In", "N", "Al", "N", "Al", "N", "Al", "N", "Al", "N"], "positions_A": [[-0.012, 1.748, 1.198], [-0.006, 1.695, 3.319], [1.59, 0.912, 3.811], [1.737, 0.817, 0.512], [-0.003, 1.817, 6.321], [-0.0, 1.827, 8.23], [1.613, 0.916, 8.761], [1.6, 0.907, 5.718], [-1.632, 4.604, 1.225], [-1.747, 4.688, 3.105], [-0.006, 3.722, 3.771], [-0.01, 3.802, 0.811], [-1.611, 4.593, 6.329], [-1.614, 4.596, 8.208], [0.0, 3.697, 8.747], [-0.003, 3.676, 5.906], [3.173, 1.813, 1.191], [3.176, 1.838, 3.15], [4.763, 0.912, 3.812], [4.607, 0.815, 0.504], [3.179, 1.841, 6.285], [3.181, 1.852, 8.169], [4.751, 0.916, 8.759], [4.757, 0.907, 5.719], [1.613, 4.604, 1.224], [1.734, 4.689, 3.104], [3.176, 3.689, 3.761], [3.171, 3.658, 0.548], [1.606, 4.593, 6.329], [1.613, 4.596, 8.207], [3.182, 3.671, 8.789], [3.179, 3.674, 5.676], [0.002, 1.83, 11.313], [0.007, 1.707, 13.441], [1.635, 0.902, 13.847], [1.726, 0.863, 10.63], [-1.598, 4.613, 11.249], [-1.717, 4.675, 13.14], [0.008, 3.751, 13.894], [0.003, 3.823, 10.648], [3.186, 1.837, 11.285], [3.191, 1.853, 13.213], [4.746, 0.901, 13.858], [4.643, 0.862, 10.628], [1.604, 4.613, 11.25], [1.731, 4.677, 13.141], [3.189, 3.693, 13.821], [3.185, 3.669, 10.685], [0.02, 1.772, 16.404], [0.024, 1.713, 18.51], [1.584, 0.905, 19.05], [1.761, 0.828, 15.722], [0.002, 1.812, 21.672], [-0.013, 1.816, 23.646], [1.585, 0.899, 24.252], [1.484, 0.841, 20.981], [-1.601, 4.618, 16.437], [-1.712, 4.699, 18.309], [-0.007, 3.716, 19.05], [0.014, 3.819, 16.012], [-1.607, 4.598, 21.676], [-1.628, 4.591, 23.616], [-0.031, 3.679, 24.241], [-0.111, 3.608, 21.199], [3.19, 1.82, 16.421], [3.185, 1.839, 18.391], [4.8, 0.93, 19.012], [4.631, 0.828, 15.741], [3.193, 1.856, 21.657], [3.177, 1.848, 23.792], [4.758, 0.919, 24.306], [4.908, 0.995, 20.881], [1.626, 4.614, 16.457], [1.733, 4.686, 18.347], [3.211, 3.706, 18.955], [3.192, 3.67, 15.783], [1.649, 4.604, 21.706], [1.598, 4.589, 23.835], [3.189, 3.675, 24.328], [3.342, 3.759, 20.828], [-0.001, 1.828, 26.851], [-0.011, 1.697, 28.974], [1.616, 0.892, 29.382], [1.7, 0.843, 26.131], [-1.612, 4.604, 26.785], [-1.731, 4.666, 28.673], [-0.01, 3.739, 29.436], [-0.027, 3.809, 26.15], [3.168, 1.826, 26.791], [3.165, 1.839, 28.728], [4.723, 0.888, 29.368], [4.645, 0.864, 26.169], [1.585, 4.603, 26.755], [1.705, 4.661, 28.655], [3.167, 3.681, 29.335], [3.182, 3.667, 26.22]]}, "run_times": ["r²SCAN+rVV10 relaxation of the 32-atom cell in our DFT code (32 atoms): 13 s on 16 vCPUs (AMD EPYC).", "HSE06 levels of the 32-atom cell in our DFT code (32 atoms): 23 s on 16 vCPUs (AMD EPYC).", "r²SCAN+rVV10 relaxation of a random cell of 256 atoms in our DFT code, 12 runs (256 atoms): 140 to 280 s each on 32 vCPUs (AMD EPYC, Intel Xeon).", "HSE06 levels of a random cell of 256 atoms in our DFT code, 12 runs (256 atoms): 11 to 18 s each on one H200."]}